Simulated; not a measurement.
{"series": "A free film of a compound in the phase rutile (P4₂/mnm) with (100) faces, 6 layers of cations thick, in a 2×2 cell, at its crystal's own lattice, with 3 × (H2O taken up) on each face of the cell", "what_changes": "the compound", "about": "These values are gathered from the members' own records, and the series may have further members that aren't given here. A pair of members is compared in the methods that have both. The methods disagree on it if two put it in opposite orders, each by more than any stated margin, and it's otherwise too close to tell if one is within that margin. Signs are counted likewise. A percentage is null where the mean size is within the margin. Agreement between methods doesn't show that they're right.", "quantities": [{"quantity": "the mean surface energy of its two faces, against free H2O at 0 K, in J/m²", "methods_and_checks": ["Single points, in VASP unless another code is named, on r²SCAN+rVV10 structures that the learned potential PET-MAD searched, at 0 K with static nuclei. One-shot HSE06 is HSE06's energy and levels on r²SCAN+rVV10's orbitals, without self-consistency. r²SCAN+rVV10's adsorption energies of water, with no vibrations, against 10 heats measured on oxides' powders: 39% off on average (our mark is 25%), and 10 are too large in size; the changes between them are 59% off (mark 50%), and 26 of 33 go the right way. This missed our marks. r²SCAN+rVV10's adsorption energies of water and ammonia, with no vibrations, against 6 from thermal desorption off single faces of TiO2 and MgO: 24% off on average (our mark is 25%), and 5 are too large in size; the changes between them are 40% off (mark 50%), and 6 of 6 go the right way. This met our marks. r²SCAN+rVV10's surface energies with water, against 7 measured on powders: 62% off on average (our mark is 25%), and 0 are too large in size; the changes between them are 92% off (mark 50%), and 13 of 17 go the right way. This missed our marks. A search with twice the effort, from another seed, found a lower form, by over 0.02 J/m², in 3 of 34 films with an ending or moved ions that keep their phase. The largest gain was 0.09 J/m², or 8% of their mean surface energy. The records give the forms so found, but a film with no such start may have missed as much."], "members": [{"member": "TiO2", "r²SCAN+rVV10": 0.047, "r²SCAN": -0.048, "PBEsol": -0.135, "LDA": -0.251, "one-shot HSE06": -0.012}, {"member": "GeO2", "r²SCAN+rVV10": 0.224, "r²SCAN": 0.112, "PBEsol": -0.06, "LDA": -0.183, "one-shot HSE06": 0.169}], "agreement": {"margin": 0.02, "all methods": {"on_each_member's_sign": {"agree": 0, "disagree": 2}, "on_each_pair's_order": {"agree": 1, "disagree": 0}}, "r²SCAN against r²SCAN+rVV10": {"on_each_member's_sign": {"agree": 1, "disagree": 1}, "on_each_pair's_order": {"agree": 1, "disagree": 0}, "mean_difference": -0.104, "mean_absolute_difference_as_percent_of_the_mean_size": 76.4, "mean_absolute_difference_in_changes_between_members_as_percent_of_their_mean_size": 9.6}, "PBEsol against r²SCAN+rVV10": {"on_each_member's_sign": {"agree": 0, "disagree": 2}, "on_each_pair's_order": {"agree": 1, "disagree": 0}, "mean_difference": -0.233, "mean_absolute_difference_as_percent_of_the_mean_size": 172.0, "mean_absolute_difference_in_changes_between_members_as_percent_of_their_mean_size": 57.6}, "LDA against r²SCAN+rVV10": {"on_each_member's_sign": {"agree": 0, "disagree": 2}, "on_each_pair's_order": {"agree": 1, "disagree": 0}, "mean_difference": -0.353, "mean_absolute_difference_as_percent_of_the_mean_size": 260.1, "mean_absolute_difference_in_changes_between_members_as_percent_of_their_mean_size": 61.6}, "one-shot HSE06 against r²SCAN+rVV10": {"on_each_member's_sign": {"agree": 1, "disagree": 0, "too_close_to_tell": 1}, "on_each_pair's_order": {"agree": 1, "disagree": 0}, "mean_difference": -0.057, "mean_absolute_difference_as_percent_of_the_mean_size": 42.1, "mean_absolute_difference_in_changes_between_members_as_percent_of_their_mean_size": 2.3}}}, {"quantity": "the film's energy over the compound's usual crystal, against free H2O at 0 K, in meV per cation", "methods_and_checks": ["Single points, in VASP unless another code is named, on r²SCAN+rVV10 structures that the learned potential PET-MAD searched, at 0 K with static nuclei. One-shot HSE06 is HSE06's energy and levels on r²SCAN+rVV10's orbitals, without self-consistency. r²SCAN+rVV10's adsorption energies of water, with no vibrations, against 10 heats measured on oxides' powders: 39% off on average (our mark is 25%), and 10 are too large in size; the changes between them are 59% off (mark 50%), and 26 of 33 go the right way. This missed our marks. r²SCAN+rVV10's adsorption energies of water and ammonia, with no vibrations, against 6 from thermal desorption off single faces of TiO2 and MgO: 24% off on average (our mark is 25%), and 5 are too large in size; the changes between them are 40% off (mark 50%), and 6 of 6 go the right way. This met our marks. r²SCAN+rVV10's surface energies with water, against 7 measured on powders: 62% off on average (our mark is 25%), and 0 are too large in size; the changes between them are 92% off (mark 50%), and 13 of 17 go the right way. This missed our marks. A search with twice the effort, from another seed, found a lower form, by over 0.02 J/m², in 3 of 34 films with an ending or moved ions that keep their phase. The largest gain was 0.09 J/m², or 8% of their mean surface energy. The records give the forms so found, but a film with no such start may have missed as much."], "members": [{"member": "TiO2", "r²SCAN+rVV10": 13.3, "r²SCAN": -13.5, "PBEsol": -37.9, "LDA": -70.7, "one-shot HSE06": -3.4}, {"member": "GeO2", "r²SCAN+rVV10": 58.9, "r²SCAN": 29.4, "PBEsol": -15.7, "LDA": -48.2, "one-shot HSE06": 44.6}], "agreement": {"margin": 3.0, "all methods": {"on_each_member's_sign": {"agree": 0, "disagree": 2}, "on_each_pair's_order": {"agree": 1, "disagree": 0}}, "r²SCAN against r²SCAN+rVV10": {"on_each_member's_sign": {"agree": 1, "disagree": 1}, "on_each_pair's_order": {"agree": 1, "disagree": 0}, "mean_difference": -28.1, "mean_absolute_difference_as_percent_of_the_mean_size": 78.0, "mean_absolute_difference_in_changes_between_members_as_percent_of_their_mean_size": 5.9}, "PBEsol against r²SCAN+rVV10": {"on_each_member's_sign": {"agree": 0, "disagree": 2}, "on_each_pair's_order": {"agree": 1, "disagree": 0}, "mean_difference": -62.9, "mean_absolute_difference_as_percent_of_the_mean_size": 174.2, "mean_absolute_difference_in_changes_between_members_as_percent_of_their_mean_size": 51.3}, "LDA against r²SCAN+rVV10": {"on_each_member's_sign": {"agree": 0, "disagree": 2}, "on_each_pair's_order": {"agree": 1, "disagree": 0}, "mean_difference": -95.5, "mean_absolute_difference_as_percent_of_the_mean_size": 264.7, "mean_absolute_difference_in_changes_between_members_as_percent_of_their_mean_size": 50.7}, "one-shot HSE06 against r²SCAN+rVV10": {"on_each_member's_sign": {"agree": 1, "disagree": 1}, "on_each_pair's_order": {"agree": 1, "disagree": 0}, "mean_difference": -15.5, "mean_absolute_difference_as_percent_of_the_mean_size": 42.9, "mean_absolute_difference_in_changes_between_members_as_percent_of_their_mean_size": 5.3}}}, {"quantity": "the film's gap, in eV", "methods_and_checks": ["Single points, in VASP unless another code is named, on r²SCAN+rVV10 structures that the learned potential PET-MAD searched, at 0 K with static nuclei. One-shot HSE06 is HSE06's energy and levels on r²SCAN+rVV10's orbitals, without self-consistency. The crystals' ionisation energies in HSE06, one-shot or self-consistent, against 9 from photoemission on oxides and GaN: 7% off on average (our mark is 10%), and 3 are too large in size; the changes between them are 71% off (mark 50%), and 24 of 27 go the right way. This missed our marks. A search with twice the effort, from another seed, found a lower form, by over 0.02 J/m², in 3 of 34 films with an ending or moved ions that keep their phase. The largest gain was 0.09 J/m², or 8% of their mean surface energy. The records give the forms so found, but a film with no such start may have missed as much. With hydrogen on the faces, the levels depend on which of several nearly tied arrangements is lowest. In 33 of our first 94 watered films with several forms, those within 0.1 eV of each other differed by over 0.5 eV in the vacuum's step, and by up to 1.9 eV, or 30% of an ionisation energy. One-shot gaps are wider than self-consistent ones by 10% in TiO2, 32% in CeO2, and within 5% of them in our other compounds that had both."], "members": [{"member": "TiO2", "r²SCAN+rVV10": 2.52, "one-shot HSE06": 4.13}, {"member": "GeO2", "r²SCAN+rVV10": 2.85, "one-shot HSE06": 4.06}], "agreement": {"margin": 0.05, "one-shot HSE06 against r²SCAN+rVV10": {"on_each_member's_sign": {"agree": 2, "disagree": 0}, "on_each_pair's_order": {"agree": 0, "disagree": 1}, "mean_difference": 1.41, "mean_absolute_difference_as_percent_of_the_mean_size": 52.5, "mean_absolute_difference_in_changes_between_members_as_percent_of_their_mean_size": 121.2}}}, {"quantity": "the crystal's ionisation energy through the film's faces, as their mean, in eV", "methods_and_checks": ["Single points, in VASP unless another code is named, on r²SCAN+rVV10 structures that the learned potential PET-MAD searched, at 0 K with static nuclei. One-shot HSE06 is HSE06's energy and levels on r²SCAN+rVV10's orbitals, without self-consistency. The crystals' ionisation energies in HSE06, one-shot or self-consistent, against 9 from photoemission on oxides and GaN: 7% off on average (our mark is 10%), and 3 are too large in size; the changes between them are 71% off (mark 50%), and 24 of 27 go the right way. This missed our marks. A search with twice the effort, from another seed, found a lower form, by over 0.02 J/m², in 3 of 34 films with an ending or moved ions that keep their phase. The largest gain was 0.09 J/m², or 8% of their mean surface energy. The records give the forms so found, but a film with no such start may have missed as much. With hydrogen on the faces, the levels depend on which of several nearly tied arrangements is lowest. In 33 of our first 94 watered films with several forms, those within 0.1 eV of each other differed by over 0.5 eV in the vacuum's step, and by up to 1.9 eV, or 30% of an ionisation energy. One-shot gaps are wider than self-consistent ones by 10% in TiO2, 32% in CeO2, and within 5% of them in our other compounds that had both."], "members": [{"member": "TiO2", "r²SCAN+rVV10": 6.52, "one-shot HSE06": 7.2}, {"member": "GeO2", "r²SCAN+rVV10": 6.78, "one-shot HSE06": 7.68}], "agreement": {"margin": 0.05, "one-shot HSE06 against r²SCAN+rVV10": {"on_each_member's_sign": {"agree": 2, "disagree": 0}, "on_each_pair's_order": {"agree": 1, "disagree": 0}, "mean_difference": 0.79, "mean_absolute_difference_as_percent_of_the_mean_size": 11.9, "mean_absolute_difference_in_changes_between_members_as_percent_of_their_mean_size": 84.6}}}, {"quantity": "the energy of the change from the bare film, against free H2O at 0 K, in eV for each (H2O taken up)", "methods_and_checks": ["Single points, in VASP unless another code is named, on r²SCAN+rVV10 structures that the learned potential PET-MAD searched, at 0 K with static nuclei. One-shot HSE06 is HSE06's energy and levels on r²SCAN+rVV10's orbitals, without self-consistency. r²SCAN+rVV10's adsorption energies of water, with no vibrations, against 10 heats measured on oxides' powders: 39% off on average (our mark is 25%), and 10 are too large in size; the changes between them are 59% off (mark 50%), and 26 of 33 go the right way. This missed our marks. r²SCAN+rVV10's adsorption energies of water and ammonia, with no vibrations, against 6 from thermal desorption off single faces of TiO2 and MgO: 24% off on average (our mark is 25%), and 5 are too large in size; the changes between them are 40% off (mark 50%), and 6 of 6 go the right way. This met our marks. r²SCAN+rVV10's surface energies with water, against 7 measured on powders: 62% off on average (our mark is 25%), and 0 are too large in size; the changes between them are 92% off (mark 50%), and 13 of 17 go the right way. This missed our marks. A search with twice the effort, from another seed, found a lower form, by over 0.02 J/m², in 3 of 34 films with an ending or moved ions that keep their phase. The largest gain was 0.09 J/m², or 8% of their mean surface energy. The records give the forms so found, but a film with no such start may have missed as much."], "members": [{"member": "TiO2", "r²SCAN+rVV10": -1.257, "r²SCAN": -1.09, "PBEsol": -1.067, "LDA": -1.49, "one-shot HSE06": -0.86}, {"member": "GeO2", "r²SCAN+rVV10": -1.318, "r²SCAN": -1.14, "PBEsol": -1.152, "LDA": -1.636, "one-shot HSE06": -0.92}], "agreement": {"margin": 0.03, "all methods": {"on_each_member's_sign": {"agree": 2, "disagree": 0}, "on_each_pair's_order": {"agree": 1, "disagree": 0}}, "r²SCAN against r²SCAN+rVV10": {"on_each_member's_sign": {"agree": 2, "disagree": 0}, "on_each_pair's_order": {"agree": 1, "disagree": 0}, "mean_difference": 0.172, "mean_absolute_difference_as_percent_of_the_mean_size": 13.4, "mean_absolute_difference_in_changes_between_members_as_percent_of_their_mean_size": 18.0}, "PBEsol against r²SCAN+rVV10": {"on_each_member's_sign": {"agree": 2, "disagree": 0}, "on_each_pair's_order": {"agree": 1, "disagree": 0}, "mean_difference": 0.178, "mean_absolute_difference_as_percent_of_the_mean_size": 13.8, "mean_absolute_difference_in_changes_between_members_as_percent_of_their_mean_size": 39.3}, "LDA against r²SCAN+rVV10": {"on_each_member's_sign": {"agree": 2, "disagree": 0}, "on_each_pair's_order": {"agree": 1, "disagree": 0}, "mean_difference": -0.275, "mean_absolute_difference_as_percent_of_the_mean_size": 21.4, "mean_absolute_difference_in_changes_between_members_as_percent_of_their_mean_size": 139.3}, "one-shot HSE06 against r²SCAN+rVV10": {"on_each_member's_sign": {"agree": 2, "disagree": 0}, "on_each_pair's_order": {"agree": 1, "disagree": 0}, "mean_difference": 0.397, "mean_absolute_difference_as_percent_of_the_mean_size": 30.9, "mean_absolute_difference_in_changes_between_members_as_percent_of_their_mean_size": 1.6}}}, {"quantity": "the mean surface stress, in N/m", "methods_and_checks": ["Single points, in VASP unless another code is named, on r²SCAN+rVV10 structures that the learned potential PET-MAD searched, at 0 K with static nuclei. One-shot HSE06 is HSE06's energy and levels on r²SCAN+rVV10's orbitals, without self-consistency. It hasn't been checked against measurements. A search with twice the effort, from another seed, found a lower form, by over 0.02 J/m², in 3 of 34 films with an ending or moved ions that keep their phase. The largest gain was 0.09 J/m², or 8% of their mean surface energy. The records give the forms so found, but a film with no such start may have missed as much."], "members": [{"member": "TiO2", "r²SCAN+rVV10": 0.32}, {"member": "GeO2", "r²SCAN+rVV10": 1.71}]}]}